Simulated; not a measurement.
{"formula": "MnNb3Se6", "space_group": "P6_322", "property": "magnetocrystalline anisotropy and orbital moments", "method": {"name": "r²SCAN with spin–orbit coupling, in the projected form, by second variation, summed by tetrahedra, without the spins' canting", "program": "dft", "known_error": "On 20 ferromagnetic metals in our tests, given their measured structures and orders, it had the measured easy direction for 16 and the anisotropy constant within a factor of two for 10, but another order can reverse its sign. r²SCAN has no unique form for spins that can tilt. On 60 random magnets with small cells, in the DFT code but with smearing, older PAW data and coarser k-meshes, the spin–orbit part in its multicollinear form, which we trust less, differed from the projected form's by a median of 21%, and had the other sign for 6."}, "notes": ["The anisotropy is for 0 K, and includes the dipolar energy. We haven't tested the orbital moments against measurements.", "An element's sites are numbered as they come in the structure.", "The remaining notes are on the crystal's structure and ground state.", "Without a U, r²SCAN can turn an insulating sulfide or selenide with moments into a metal, as r²SCAN did GaV₄S₈ in our tests, though most such metals had no gap in HSE06 either.", "r²SCAN can give a metal moments that are too large, or that the real one lacks, and can choose the wrong order."], "values": {"anisotropy_constant_MJ_per_m3": -0.35, "anisotropy_energy_meV_per_magnetic_atom": -0.46, "easy_plane_at_right_angles_to": "c", "direction_is_clear_of_the_k_point_error": true, "field_that_turns_it_out_of_the_plane_T": 3.7, "spin_magnetisation_T": 0.24, "orbital_moments_μB": {"spins along c": {"Mn": 0.012, "Nb1": 0.013, "Nb2": 0.012}, "spins along a": {"Mn": 0.023, "Nb1": 0.004, "Nb2": 0.002}}}, "structure": {"cell": {"a": 6.076, "c": 13.158}, "sites": [["Mn", "2c", "1/3", "2/3", 0.25], ["Nb", "2a", 0, 0, 0], ["Nb", "4f", "1/3", "2/3", 0.0008], ["Se", "12i", 0.006, 0.3337, 0.8744]], "relaxed_in": "r²SCAN", "starting_structure": "a calculated one from the Materials Cloud three-dimensional crystals database, as copied in the data set Massive Atomic Diversity"}, "ground_state": {"method": "r²SCAN", "program": "dft", "energy_above_hull_meV_per_atom": 0, "magnetic_order": "ferromagnetic"}, "notes_on_the_results": {"notes": ["Spin–orbit coupling is added to the collinear state by second variation. In r²SCAN the spin moments within atomic spheres are Mn 4.22, Nb2 −0.08 μB.", "The spins lie in the plane at right angles to c. Along c they cost 0.46 meV per magnetic atom more, so K = −0.351 MJ/m³, to within about 0.148 from the k-points and how they are summed. The order has less symmetry than the crystal, and these directions are for one of its domains.", "In meV per magnetic atom, the energy along a less that along c is made of −0.53 from spin–orbit coupling in second variation with smearing, +0.09 from removing the smearing and −0.02 from the dipolar fields between the atoms (without a sample's shape). Half the change in each element's spin–orbit energy is Mn −0.26, Nb −0.09, Se −0.17. That splits what two elements cause together equally between them, and would add up to the first part if second order were exact.", "Orbital moments are means over a site's atoms, projected on orthogonalised (Löwdin) atomic orbitals, in second variation, and positive where parallel to the atom's spin.", "It counts as an easy plane, so no magnetic hardness is given.", "The dipolar part is summed over the spin density of the run without spin–orbit coupling. It leaves out each atom's field on itself, taking an atom to be all the points that lie nearest to it.", "In its projected form, r²SCAN sees the spin density only along the direction that is being tested, so a tilt of the spins away from that direction has no exchange field. Symmetry lets the spins cant when they lie along some of these directions. The projected form leaves out the energy of that canting, which can exceed the whole anisotropy, and reverse its sign.", "The finest k-mesh has 2,916 points. The directions' energies are summed on it by tetrahedra, which have no smearing but converge more slowly with the k-mesh. The density, the spin and orbital moments and the elements' shares have a Gaussian smearing of 0.1 eV. The PAW data and the cutoff, of 528 eV, are the defaults of the DFT code."]}, "run_times": {"this_property": ["r²SCAN single point (20 atoms, 108 k-points, spin-polarised): 79 s on 8 vCPUs (Intel Xeon).", "NumPy and SciPy, dipolar sum over the spin density: 18 s on 8 vCPUs (Intel Xeon).", "r²SCAN single point with force-theorem magnetic anisotropy, continued from the converged state, 2 runs (20 atoms, 108 k-points, spin-polarised): 15 min (864-point k-mesh for the non-self-consistent bands) and 33 min (2,916-point k-mesh for the non-self-consistent bands) on 8 vCPUs (Intel Xeon).", "Together these used 6.5 vCPU-hours."]}}